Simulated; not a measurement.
{"series": "Exchange of hydroxide, oxide or water for H₂O₂, to give Ta(V) with 1 × peroxide, at a net charge of q", "what_changes": "the net charge q, by protons", "about": "These values are gathered from the members' own records, and the series may have further members that aren't given here. A pair of members is compared in the methods that have both. The methods disagree on it if two put it in opposite orders, each by more than any stated margin, and it's otherwise too close to tell if one is within that margin. Signs are counted likewise. A percentage is null where the mean size is within the margin. Agreement between methods doesn't show that they're right.", "quantities": [{"quantity": "log₁₀ K of exchange, with 12 outer waters", "methods_and_checks": ["Single points in def2-TZVPD and SMD water, with any CCSD(T) in a local approximation (DLPNO) and near its basis limit, on B3LYP-D4's structures and vibrations of the lowest forms that a learned potential proposed, at 25 °C. Any CCSD(T) has ωB97M-V's outer waters. All methods share their arrangements, which scatter by about 6 kJ/mol a solute, so small differences between members may be chance. We found too few measured constants of this sort to check it. As a rough guide, this is the check of our binding constants. Against 553 binding constants that were measured, or follow from measured constants, ωB97M-V's values with 12 outer waters were 2.5 powers of ten off on average (50% of their mean size), with a mean error of +1.8.", "The local approximation can err more for a metal's oxo ions than for other species. On seven such reactions it was within 0.04 eV of canonical CCSD(T) for four, and off by 1.0, 2.2 and 2.3 powers of ten for the rest, the last being for HMnO₄'s pKa with no outer waters, which it puts at −2.0 against the canonical −4.3 (about 50% off)."], "members": [{"member": "q = 0", "note": "[TaO(OH)₃(H₂O)₂] + H₂O₂ ⇌ [Ta(O₂)(OH)₃(H₂O)₂] + H₂O.", "ωB97M-V": 3.2, "PBE0-D3(BJ)": 3.5, "r²SCAN-D4": 4.6, "CCSD(T)": 2.6}, {"member": "q = −1", "note": "[TaO(OH)₄(H₂O)]⁻ + H₂O₂ ⇌ [Ta(O₂)(OH)₄(H₂O)]⁻ + H₂O.", "ωB97M-V": 6.3, "PBE0-D3(BJ)": 6.7, "r²SCAN-D4": 7.4, "CCSD(T)": 6.2}], "agreement": {"margin": 0.5, "all methods": {"on_each_member's_sign": {"agree": 2, "disagree": 0}, "on_each_pair's_order": {"agree": 1, "disagree": 0}}, "PBE0-D3(BJ) against ωB97M-V": {"on_each_member's_sign": {"agree": 2, "disagree": 0}, "on_each_pair's_order": {"agree": 1, "disagree": 0}, "mean_difference": 0.35, "mean_absolute_difference_as_percent_of_the_mean_size": 7.4, "mean_absolute_difference_in_changes_between_members_as_percent_of_their_mean_size": 3.2}, "r²SCAN-D4 against ωB97M-V": {"on_each_member's_sign": {"agree": 2, "disagree": 0}, "on_each_pair's_order": {"agree": 1, "disagree": 0}, "mean_difference": 1.25, "mean_absolute_difference_as_percent_of_the_mean_size": 26.3, "mean_absolute_difference_in_changes_between_members_as_percent_of_their_mean_size": 9.7}, "CCSD(T) against ωB97M-V": {"on_each_member's_sign": {"agree": 2, "disagree": 0}, "on_each_pair's_order": {"agree": 1, "disagree": 0}, "mean_difference": -0.35, "mean_absolute_difference_as_percent_of_the_mean_size": 7.4, "mean_absolute_difference_in_changes_between_members_as_percent_of_their_mean_size": 16.1}}}, {"quantity": "log₁₀ K of exchange, with no outer waters", "methods_and_checks": ["Single points in def2-TZVPD and SMD water, with any CCSD(T) in a local approximation (DLPNO) and near its basis limit, on B3LYP-D4's structures and vibrations of the lowest forms that a learned potential proposed, at 25 °C. Each species' form was chosen by ωB97M-V, allowing for outer waters, and so needn't be its lowest without them, or in another method. We found too few measured constants of this sort to check it. As a rough guide, this is the check of our binding constants. Against 553 binding constants that were measured, or follow from measured constants, ωB97M-V's values with no outer waters were 9.3 powers of ten off on average (185% of their mean size), with a mean error of +9.3.", "The local approximation can err more for a metal's oxo ions than for other species. On seven such reactions it was within 0.04 eV of canonical CCSD(T) for four, and off by 1.0, 2.2 and 2.3 powers of ten for the rest, the last being for HMnO₄'s pKa with no outer waters, which it puts at −2.0 against the canonical −4.3 (about 50% off)."], "members": [{"member": "q = 0", "note": "[TaO(OH)₃(H₂O)₂] + H₂O₂ ⇌ [Ta(O₂)(OH)₃(H₂O)₂] + H₂O.", "ωB97M-V": 6.3, "PBE0-D3(BJ)": 6.2, "r²SCAN-D4": 8.1, "LC-ωPBE-D3(BJ)": 6.0, "CCSD(T)": 5.7}, {"member": "q = −1", "note": "[TaO(OH)₄(H₂O)]⁻ + H₂O₂ ⇌ [Ta(O₂)(OH)₄(H₂O)]⁻ + H₂O.", "ωB97M-V": 5.7, "PBE0-D3(BJ)": 5.3, "r²SCAN-D4": 7.4, "LC-ωPBE-D3(BJ)": 5.4, "CCSD(T)": 5.6}], "agreement": {"margin": 0.5, "all methods": {"on_each_member's_sign": {"agree": 2, "disagree": 0}, "on_each_pair's_order": {"agree": 0, "disagree": 0, "too_close_to_tell": 1}}, "PBE0-D3(BJ) against ωB97M-V": {"on_each_member's_sign": {"agree": 2, "disagree": 0}, "on_each_pair's_order": {"agree": 1, "disagree": 0}, "mean_difference": -0.25, "mean_absolute_difference_as_percent_of_the_mean_size": 4.2, "mean_absolute_difference_in_changes_between_members_as_percent_of_their_mean_size": 50.0}, "r²SCAN-D4 against ωB97M-V": {"on_each_member's_sign": {"agree": 2, "disagree": 0}, "on_each_pair's_order": {"agree": 1, "disagree": 0}, "mean_difference": 1.75, "mean_absolute_difference_as_percent_of_the_mean_size": 29.2, "mean_absolute_difference_in_changes_between_members_as_percent_of_their_mean_size": 16.7}, "LC-ωPBE-D3(BJ) against ωB97M-V": {"on_each_member's_sign": {"agree": 2, "disagree": 0}, "on_each_pair's_order": {"agree": 1, "disagree": 0}, "mean_difference": -0.3, "mean_absolute_difference_as_percent_of_the_mean_size": 5.0, "mean_absolute_difference_in_changes_between_members_as_percent_of_their_mean_size": 0.0}, "CCSD(T) against ωB97M-V": {"on_each_member's_sign": {"agree": 2, "disagree": 0}, "on_each_pair's_order": {"agree": 0, "disagree": 0, "too_close_to_tell": 1}, "mean_difference": -0.35, "mean_absolute_difference_as_percent_of_the_mean_size": 5.8, "mean_absolute_difference_in_changes_between_members_as_percent_of_their_mean_size": 83.3}}}, {"quantity": "the product's shortest bond from the centre to that ligand, in Å", "methods_and_checks": ["B3LYP-D4 in C-PCM water, with no outer waters. Each species' form was chosen by ωB97M-V, allowing for outer waters, and so needn't be its lowest without them, or in another method."], "members": [{"member": "q = 0", "note": "In [Ta(O₂)(OH)₃(H₂O)₂].", "B3LYP-D4": 1.975}, {"member": "q = −1", "note": "In [Ta(O₂)(OH)₄(H₂O)]⁻.", "B3LYP-D4": 2.01}]}]}